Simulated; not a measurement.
{"formula": "Cs5AuBr4", "space_group": "I4/mmm", "property": "spin–orbit splittings at the band edges", "method": {"name": "r²SCAN with spin–orbit coupling", "program": "dft", "known_error": "In our tests on 11 semiconductors with no atom heavier than tellurium, r²SCAN's split-off energies were typically 5% under the measured ones (in Carrier and Wei, arXiv:cond-mat/0403409), while its gaps are usually too narrow, and its spin splittings have had only one test against measurement (Sakano et al., arXiv:1205.3005)."}, "notes": ["The bands, and so the gap, were made self-consistent with spin–orbit coupling, with no atom moved.", "The crystal has an inversion, which with time reversal keeps every level twofold, so no band's spins are split.", "Coordinates of k are in the reciprocal axes of the conventional cell.", "The remaining notes are on the crystal's structure and ground state.", "In our tests on compounds of Rh, Ir, Pd, Pt or Au with oxygen or a halogen, the gap in r²SCAN+rVV10 was typically 30 to 50% narrower than HSE06's, which may itself be too wide."], "structure": {"cell": {"a": 5.096, "c": 36.034}, "sites": [["Cs", "2a", 0, 0, 0], ["Cs", "4e", 0, 0, 0.1999], ["Cs", "4e", 0, 0, 0.4004], ["Au", "2b", 0, 0, 0.5], ["Br", "4e", 0, 0, 0.0998], ["Br", "4e", 0, 0, 0.3002]], "relaxed_in": "r²SCAN+rVV10", "starting_structure": "a calculated one from the Alexandria database"}, "values": {"r²SCAN_gap_without_the_coupling_eV": 3.04, "r²SCAN_gap_with_the_coupling_eV": 2.96, "valence_top_at": "zone-boundary point k = (0.5, 0, 0.5)", "conduction_bottom_at": "zone-boundary point k = (0.5, 0, 0.5)", "valence_spin_splitting_meV": 0, "valence_spin_splitting_coefficient_α_eV_Å": 0, "conduction_spin_splitting_meV": 0, "conduction_spin_splitting_coefficient_α_eV_Å": 0}, "ground_state": {"method": "r²SCAN+rVV10", "program": "dft", "energy_above_hull_meV_per_atom": 56, "magnetic_order": "none"}, "notes_on_the_results": {"notes": ["Without the coupling, neither edge is a threefold level that lies clear of the other bands, so no split-off energy is given."]}, "run_times": {"this_property": ["r²SCAN single point, 2 runs (10 atoms): 10 s (25 k-points) and 11 s (81 k-points) on 4 vCPUs (Intel Xeon).", "r²SCAN single point with band energies, 2 runs (10 atoms, 25 k-points): 12 s (bands at 13 k-points) and 20 s (bands at 30 k-points) on 4 vCPUs (Intel Xeon).", "r²SCAN+SOC single point with band energies (10 atoms, 25 k-points, with a search for the band edges over many further k-points): 15 s on 16 vCPUs (Intel Xeon).", "Together these used 7.5 vCPU-minutes."]}}